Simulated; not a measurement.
{"formula": "Zn2SnSiAs4", "space_group": "I-4", "property": "point defect", "of": {"defect": "Zn vacancy", "site": ["Zn", "2a", 0, 0, 0]}, "method": {"name": "DD-RSH-CAM supercell at one k-point, with the atoms held where r²SCAN left them after a search in PBEsol, and corrected for its size", "program": "VASP 6.6.1, with our DFT code for the band gap and the permittivities, and pydefect 0.10.1 for the correction", "known_error": "This sort of defect wasn't checked systematically, but donors' levels deeper than 0.1 eV were 0.4 eV from measured ones on average, and anion vacancies' 0.2 eV."}, "notes": ["VASP then ran DD-RSH-CAM on four of the defect's structures and on the perfect cell, with the atoms held. Those are the states that were stable in r²SCAN or might become so, and the hybrid hasn't tested any other charge. The valence-band top is the perfect cell's highest level, moved by r²SCAN's step from its k-point to the true top, and the gap of 1.5 eV is DD-RSH-CAM's by our DFT code. These values leave out spin–orbit coupling, which narrows the ground state's gap by 0.10 eV. DD-RSH-CAM's share of exact exchange falls from 100% at short range to 8% at long range, which is the inverse of the crystal's electronic permittivity, and is half way between at 0.4 Å."], "caution": "Some of these results are doubtful; see the notes after them.", "structure": {"cell": {"a": 5.733, "c": 11.356}, "sites": [["Zn", "2a", 0, 0, 0], ["Zn", "2c", 0, 0.5, 0.25], ["Sn", "2b", 0, 0, 0.5], ["Si", "2d", 0, 0.5, 0.75], ["As", "8g", 0.2297, 0.2454, 0.8672]], "relaxed_in": "r²SCAN", "starting_structure": "a calculated one from the Open Quantum Materials Database"}, "values": {"host_band_gap_eV": 1.49, "stable_charges": [2, -2], "further_charges_may_be_stable": true, "transition_levels": [{"charges": "+2/-2", "above_valence_band_eV": 0.3, "below_conduction_band_eV": 1.2}]}, "ground_state": {"method": "r²SCAN", "program": "our DFT code", "energy_above_hull_meV_per_atom": 7, "magnetic_order": "none"}, "notes_on_the_results": {"notes": ["Charges from +2 to −2 were calculated, in a supercell of 48 atoms whose images lie 10.7 Å apart. There, at one mean-value k-point, away from Γ, VASP relaxed 17 defect structures with PBEsol, and then, with r²SCAN, the best at each charge that the defect held. A relaxation stops, often at its first step in the second functional, once it is predicted to gain under 4 meV more in the first or 8 meV in the second, and that gain is counted. One that runs out of steps may have up to 50 meV left. The size correction (after Kumagai and Oba) uses a static permittivity of 14.0 to 14.2 by axis. Of two sites it is on the one that is lowest at a charge of −2, by 0.00 eV in PBEsol. Its other charges were started only there, and on another site its levels may differ.", "As the Fermi level rises through the gap, the defect's charge goes from +2 to −2. (+2/−2) lies 0.30 eV above the valence-band top and 1.20 eV below the conduction-band bottom. It takes more than one electron at once (negative U), and there the charge +1 lies 0.07 eV higher, 0 lies 0.46 eV higher and −1 lies 0.20 eV higher by a hydrogen-like estimate.", "Counting from the valence-band top, the study from r²SCAN's energies, in HSE06's gap of 1.4 eV, has (+2/−2) at 0.19 eV. That puts (+2/−2) 1.17 eV below HSE06's conduction-band bottom. Not all of that study's levels are settled.", "At a charge of −2, its 4 nearest As (at first 2.45 Å away) move about 0.2 Å inwards. At a charge of +2, one As atom nearby moves 2.3 Å, into the empty site, and then has 3 As at 2.50 to 2.53 Å.", "At a charge of 0 or above, the vacancy's holes can bond the anions around it in many ways. So further starting structures brought those anions together, or moved one towards the empty site. The most promising new structures, if any, were also relaxed in r²SCAN, and count where it finds them clearly lower. A still lower one isn't ruled out. That near the valence-band top, and at so high a charge, (+2/−2) may not lie in the gap at all, given the error of the correction for the cell's size.", "At a charge of +2 it has in effect become As on Zn's site beside a vacancy of As. No barrier to that change was calculated, so a plain vacancy may persist, with other levels. Only the nearest neighbours are listed, so longer bonds may be left out.", "The remaining notes are on the crystal's structure and ground state.", "At its size, the gap in r²SCAN is typically 20 to 40% too narrow, by our tests, and can be under half the real one."]}, "run_times": {"this_property": ["Our DFT code, r²SCAN DFPT permittivity and Born charges with their ground state (8 atoms, 128 k-points, further k-points of its own for the field's response): 65 s on 16 vCPUs (AMD EPYC).", "Our DFT code, RPA@r²SCAN dielectric matrix at one q-point with its ground state (8 atoms, 4 k-points, 778 empty bands, 150 eV screening cutoff): 14 s on 16 vCPUs (AMD EPYC).", "Our DFT code, DD-RSH-CAM single point (8 atoms, 75 k-points): 53 s on 16 vCPUs (AMD EPYC).", "Our DFT code, DD-RSH-CAM's screened stand-in single point with band energies (8 atoms, 75 k-points, bands at 3 k-points): 75 s on 16 vCPUs (AMD EPYC).", "Our DFT code, r²SCAN single point (8 atoms, 4×4×4 k-mesh): 9 s on 4 vCPUs (AMD EPYC).", "Our DFT code, HSE06 single point with band energies (8 atoms, 75 k-points, bands at 3 k-points): 60 s on 16 vCPUs (AMD EPYC).", "Our DFT code, r²SCAN single point with band energies (8 atoms, 5×5×5 k-mesh, bands at 4 k-points): 12 s on 4 vCPUs (AMD EPYC).", "Our DFT code, r²SCAN DFPT Γ-point phonons, permittivity and Born charges with their ground state (8 atoms, 128 k-points, further k-points of its own for the field's response): 63 s on 16 vCPUs (AMD EPYC).", "pydefect, finite-size charge corrections, 17 runs: 2 to 3 s each on 4 vCPUs (AMD EPYC), summing to 36 s.", "Its runs, timed or not, include those on the perfect crystal, and the semilocal search for the defect's structures."]}}